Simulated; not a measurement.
{"formula": "BaBi2", "space_group": "P2_1/m", "property": "surface energy and work function", "of": {"face": "(0 0 1)", "terminations": ["Bi, with Bi at 0.41 Å beneath it as cut", "Ba, with Bi at 0.87 Å beneath it as cut"]}, "method": {"name": "r²SCAN+rVV10 on a slab", "program": "our DFT code", "known_error": "In our r²SCAN tests, work functions were 0.2 eV too low on average and up to 0.7 (37 faces of 16 crystals), and five elements' mean surface energies within 21% of measurement; compounds' are untested."}, "notes": ["The surface stress is rough: in our test on one face of a metal, it went from 0.8 to 1.9 N/m with the mesh and the thickness.", "The cut breaks 16.5 Ba–Bi (3.60 to 3.76 Å) bonds per nm², for the two new faces together.", "The slab's two sides differ, so its energy and stress are their means, and any pair of numbers is in the order of the terminations.", "The slab is bare and stoichiometric. A learned potential (PET-OMat) chose its cut and starting positions, from which r²SCAN+rVV10 relaxed it, with its middle held. A reconstruction may have been missed, and no other thickness was tried.", "The values leave out spin–orbit coupling."], "caution": "The crystal's structure or ground state is in some doubt; see the notes after the results.", "values": {"mean_surface_energy_J_per_m2": 0.78, "work_function_eV": [4.73, 2.27], "mean_tensile_surface_stress_averaged_over_directions_N_per_m": -0.1, "outer_atoms_move_out_from_slab_middle_A": [{"Bi": -0.02}, {"Ba": -0.31}]}, "structure": {"cell": {"a": 5.268, "b": 4.604, "c": 9.479, "beta": 102.7}, "sites": [["Ba", "2e", 0.0828, 0.25, 0.207], ["Bi", "2e", 0.4546, 0.25, 0.8871], ["Bi", "2e", 0.6814, 0.25, 0.4776]], "relaxed_in": "r²SCAN+rVV10", "starting_structure": "a calculated one, made by putting other elements into a structure from the Materials Project or the Crystallography Open Database and relaxing it with the learned potential PET-OMat", "slab": {"atoms": 12, "thickness_A": 18.5, "surface_cell": {"a": 4.6, "b": 5.27, "gamma": 90.0}}}, "ground_state": {"method": "r²SCAN+rVV10", "program": "our DFT code", "energy_above_hull_meV_per_atom": 0, "magnetic_order": "none"}, "repeats": [{"of": "a slab", "report": ["VASP repeated this slab, with its atoms where our DFT code left them. Its figures, with our DFT code's in brackets, are: surface energy 0.77 J/m² (0.78 J/m²); surface stress 0.0 N/m (-0.1 N/m); work function 4.73 and 2.28 eV (4.73 and 2.27 eV).", "Its runs were for 2 slabs together."]}], "notes_on_the_results": {"notes": ["Another cut of this face gives 0.66 J/m².", "Another cut of this face gives 0.69 J/m², as the mean of its two sides.", "The remaining notes are on the crystal's structure and ground state.", "Learned potentials relaxed some other structures of this formula and put them higher, and DFT didn't calculate them, so one may still be lower.", "Spin–orbit coupling takes the ground state's density of states at the Fermi level from 0.12 to 0.20 per eV per atom."]}, "run_times": {"this_property": ["The learned potential PET-OMat, first guess at the structure, which DFT may not use (6 atoms): 9 s on 4 vCPUs (AMD EPYC).", "The learned potential PET-OMat, screening and relaxations of candidate slabs, 3 runs (at most 112 atoms): from 42 s (1 face) to 2.4 min (14 faces) on 16 vCPUs (AMD EPYC), summing to 3.8 min.", "Our DFT code, r²SCAN+rVV10 relaxation in a fixed cell, 5 runs (cell with vacuum): from 24 s (18 atoms, 32 k-points, 5 steps) to 65 s (12 atoms, 56 k-points, 6 steps) on 16 vCPUs, summing to 3.9 min.", "Our DFT code, r²SCAN+rVV10 single point, 9 runs: from 16 s (12 atoms, 8×8×8 k-mesh) to 54 s (18 atoms, 72 k-points, cell with vacuum) on 16 vCPUs, summing to 4.5 min.", "Together these used 3.2 vCPU-hours.", "These runs were for 5 cuts of its faces together."]}}